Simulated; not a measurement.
{"formula": "BaPt2In", "space_group": "R-3m", "property": "electric field gradients and quadrupole couplings", "method": {"name": "r²SCAN", "program": "dft", "known_error": "These runs use's own PAW data, which differ from the ground state's."}, "notes": ["The gradients are for atoms at rest. Vzz is the tensor's principal value of largest size. A coupling is the size of eQVzz/h, for the isotope's tabulated quadrupole moment Q (Stone, IAEA, INDC(NDS)-0833, 2021).", "Spin–orbit coupling is left out, which can move the gradients at and beside Pt and In. In our tests it moved some heavy elements' by next to nothing, and Bi's in Bi₂Se₃ by over half.", "We haven't compared a gradient at Pt with measurement, so the known error doesn't cover it."], "caution": "Some of these results are doubtful; see the notes after them.", "structure": {"cell": {"a": 4.654, "c": 16.578}, "sites": [["Ba", "3a", 0, 0, 0], ["Pt", "6c", 0, 0, 0.1947], ["In", "3b", 0, 0, 0.5]], "relaxed_in": "r²SCAN", "starting_structure": "a calculated one from the Alexandria database"}, "values": {"sites": {"Ba": {"Vzz_1e21_V_per_m2": -14.3, "asymmetry": 0.0, "isotope": "137Ba", "quadrupole_coupling_size_MHz": 81.7, "highest_NQR_line_MHz": 40.8}, "Pt": {"Vzz_1e21_V_per_m2": 22.8, "asymmetry": 0.0, "Vzz_axis": "along c"}, "In": {"Vzz_1e21_V_per_m2": 22.0, "asymmetry": 0.0, "isotope": "115In", "quadrupole_coupling_size_MHz": 411, "highest_NQR_line_MHz": 68.5}}}, "ground_state": {"method": "r²SCAN", "program": "dft", "energy_above_hull_meV_per_atom": 27, "magnetic_order": "none"}, "notes_on_the_results": {"notes": ["By Löwdin's projections in the DFT code, Pt's d orbitals hold 9.16 electrons, and dxy + dx²−y² − (dxz + dyz)/2 − dz² is −0.12, with z along the axis of Vzz. These counts move charge from anions to cations, so they compare only between sites with like neighbours, and to about 0.03 electron. A positive imbalance makes Vzz more positive, but uneven p orbitals, which aren't counted, often outweigh it.", "The gradient at Pt is what is left of large parts that cancel.", "At Ba and In, a coarser mesh of k-points may change the gradient by up to a quarter, or by 0.04 × 10²¹ V/m² where it is small."]}, "run_times": {"this_property": ["r²SCAN single point with electric field gradients (4 atoms, 12,348 k-points): 73 s on 4 vCPUs (Intel Xeon).", "r²SCAN single point with electric field gradients on a coarser k-mesh as a check (4 atoms, 4,500 k-points): 21 s on 4 vCPUs (Intel Xeon).", "r²SCAN single point (4 atoms, 1,960 k-points): 25 s on 4 vCPUs (AMD EPYC).", "Together these used 7.9 vCPU-minutes."]}}